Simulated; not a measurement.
{"formula": "Ta4SnGeC2", "space_group": "P-6m2", "property": "plasma frequency and Fermi velocity", "method": {"name": "r²SCAN", "program": "Our DFT code and BoltzTraP2 26.3.1", "known_error": "In our tests on 28 metals, its plasma frequencies missed the measured ones by 13% in the median and were mostly too high, most of all in the magnets Fe and FeSn, at 1.7 and 2.6 times the measured."}, "notes": ["BoltzTraP2 interpolated the bands from 2320 irreducible k-points. The sums over the Fermi surface are at 300 K, without spin–orbit coupling. The plasma frequency is Drude's, unscreened. All electrons are taken to have one mean free path λ, which isn't calculated. Correlations that make electrons heavier are left out.", "The remaining notes are on the crystal's structure and ground state.", "r²SCAN puts grey tin, the reference for Sn, about 0.1 eV per atom too far below white tin, the metal (against the real difference in Mehl et al., arXiv:2010.07168). So a metal's formation energy can be about 0.1 eV too high for each Sn atom, as our fit to measured intermetallics also finds, with a wide scatter. That changes its energy above the hull only where elemental Sn is a competing phase."], "structure": {"cell": {"a": 3.262, "c": 12.949}, "sites": [["Ta", "2g", 0, 0, 0.3512], ["Ta", "2h", "1/3", "2/3", 0.1758], ["Sn", "1a", 0, 0, 0], ["Ge", "1d", "1/3", "2/3", 0.5], ["C", "2i", "2/3", "1/3", 0.2624]], "relaxed_in": "r²SCAN", "starting_structure": "a calculated one from the Open Quantum Materials Database"}, "values": {"plasma_frequency_eV": 4.77, "rms_fermi_velocity_1e5_m_per_s": 6.33, "resistivity_times_mean_free_path_1e-16_ohm_m2": 15.7, "lowest_plasma_frequency_eV": 3.81, "highest_plasma_frequency_eV": 5.19, "resistivity_times_mean_free_path_along_best_axis_1e-16_ohm_m2": 13.3, "resistivity_times_mean_free_path_along_worst_axis_1e-16_ohm_m2": 24.5}, "ground_state": {"method": "r²SCAN", "program": "our DFT code", "energy_above_hull_meV_per_atom": 82, "magnetic_order": "none"}, "repeats": [{"of": "a sum over the Fermi surface", "report": ["Fermi surface at 300 K, on the structure that our DFT code relaxed, by BoltzTraP2 on VASP's bands in r²SCAN without spin–orbit coupling.", "The plasma frequency is 5.19 eV in the ab plane and 3.81 along c, with a root mean square of 4.77. The root-mean-square velocity is 6.30 × 10⁵ m/s. On its own k-mesh and at 300 K, this sum has 0.33 states per eV and atom at the Fermi level.", "With one mean free path for all electrons, the resistivity times that path is 13.3 × 10⁻¹⁶ Ω m² in the ab plane and 24.5 along c, with a harmonic mean of 15.7.", "Each run chooses its own uniform k-mesh, which here has 43,904 points, so part of any difference from another run may be the mesh's."], "run_times": {"this_calculation": ["BoltzTraP2, band interpolation and Boltzmann transport, 5 runs (8 atoms, 4 bands): from 8 s (132 irreducible k-points) to 55 s (2,320 irreducible k-points) on 4 vCPUs (AMD EPYC), summing to 92 s."]}}], "notes_on_the_results": {"notes": ["The plasma frequency is 5.19 eV in the ab plane and 3.81 along c, with a root mean square of 4.77. On their own k-mesh, these sums have 0.33 states per eV and atom at the Fermi level.", "The resistivity times λ is 13.3 × 10⁻¹⁶ Ω m² in the ab plane and 24.5 along c, with a harmonic mean of 15.7."]}, "run_times": {"this_property": ["Our DFT code, r²SCAN single point with band energies, 2 runs (8 atoms, 432 k-points): 14 s (bands at 72 k-points) and 26 s (bands at 132 k-points) on 4 vCPUs (AMD EPYC).", "Our DFT code, r²SCAN single point with band energies, 7 runs (8 atoms, 432 k-points): from 8 s (bands at 320 k-points) to 31 s (bands at 2,320 k-points) on 16 vCPUs (AMD EPYC), summing to 2.1 min.", "BoltzTraP2, band interpolation and Boltzmann transport, 5 runs (8 atoms, 4 bands): from 8 s (320 irreducible k-points) to 53 s (2,320 irreducible k-points) on 4 vCPUs (AMD EPYC), summing to 1.7 min.", "Together these used 43 vCPU-minutes."]}}